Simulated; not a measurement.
{"formula": "LaCuSn", "space_group": "F-43m", "property": "orbital make-up of the electronic states", "method": {"name": "r²SCAN, with Löwdin's projections of the states", "program": "our DFT code", "known_error": "In our tests on 61 crystals, our DFT code and VASP agreed within 0.05 eV on a centre and 1 point on a share nine times in ten, but another choice of orbitals often changes a share by 10 to 60% of itself, and typically moves a centre by 0.1 eV, or by 0.3 for an early metal's d and 0.7 for a metal's p."}, "notes": ["Our DFT code projects the states on free atoms' orbitals, made orthogonal by Löwdin's method, and our own script averages over energy, so counts and shares are approximate.", "A shell's centre is the mean energy of the middle 80% of its filled states, over all its element's atoms, and its marks are the means around their 10% and 90% points. Its count includes its share of the bonds, so a formally empty shell has one too.", "Energies are from the Fermi level, and states are counted down to −12 eV, or −17 for La 5d, Sn 5s and Sn 5p. A shell may have gaps between its marks, so its centre is a mean and needn't be a level. Weight in a distant band can pull a mark far out, and the centre too.", "Densities of states are of both spins, and are converged to about 5%, except beside narrow peaks and in dips. Those at the Fermi level are averaged over about 0.1 eV, so beside a steep edge they take in its tail.", "The rest of the states lies in shells that aren't named, such as most elements' outer s, or in no orbital, as between the atoms. Most metals' empty p shells aren't projected on, so their neighbours' counts and shares take in part of that weight.", "The d shell of La is wide enough to take in part of the neighbours' states, so its weight in the filled states and at the Fermi level can be too high.", "The f shell of La is empty in the free atom, so its count is mixed in from other states, and its weight in the filled states and at the Fermi level depends much on the projection.", "These states are calculated without spin–orbit coupling, which would split Sn 5p."], "caution": "The crystal's structure or ground state is in some doubt; see the notes after the results.", "structure": {"cell": {"a": 6.731}, "sites": [["La", "4a", 0, 0, 0], ["Cu", "4c", 0.25, 0.25, 0.25], ["Sn", "4b", 0.5, 0.5, 0.5]], "relaxed_in": "r²SCAN", "starting_structure": "a calculated one from the Open Quantum Materials Database"}, "values": {"filled_shells": {"La 5d": {"electrons_per_atom": 2.3, "centre_eV": -2.09, "lower_mark_eV": -5.8, "upper_mark_eV": -0.6}, "La 4f": {"electrons_per_atom": 0.2, "centre_eV": -1.72, "lower_mark_eV": -3.9, "upper_mark_eV": -0.5}, "Cu 3d": {"electrons_per_atom": 9.7, "centre_eV": -3.1, "lower_mark_eV": -3.4, "upper_mark_eV": -2.5}, "Sn 5s": {"electrons_per_atom": 1.4, "centre_eV": -7.13, "lower_mark_eV": -7.7, "upper_mark_eV": -4.5}, "Sn 5p": {"electrons_per_atom": 3.1, "centre_eV": -1.8, "lower_mark_eV": -4.1, "upper_mark_eV": -0.6}}, "states_at_the_fermi_level_per_eV_per_atom": 0.065, "mean_states_per_eV_per_atom_in_ranges_from_the_fermi_level": {"−1.5 to 0 eV": 0.79, "−0.3 to 0 eV": 0.084, "0 to 0.3 eV": 0.087, "0 to 1.5 eV": 0.33}, "shares_at_the_fermi_level_percent": {"La 5d": 57, "Sn 5p": 26, "Cu 3d": 6, "La 4f": 4, "the rest": 7}, "states_at_the_fermi_level_per_eV_per_atom_of_its_element": {"La 5d": 0.11, "La 4f": 0.009, "Cu 3d": 0.011, "Sn 5s": 0.0, "Sn 5p": 0.051}}, "ground_state": {"method": "r²SCAN", "program": "our DFT code", "energy_above_hull_meV_per_atom": 10, "magnetic_order": "none"}, "notes_on_the_results": {"notes": ["Within 1.5 eV of the Fermi level the density of states, per eV and atom and averaged over about 0.1 eV, is highest (1.76) at −0.90 eV. It stays above half of that from −1.13 to −0.58 eV. Within 1.5 eV of the Fermi level it is lowest (0.051) at −0.05 eV.", "The remaining notes are on the crystal's structure and ground state.", "The crystal lies 10 meV per atom above another structure of this formula, one from the Materials Project in space group P6_3/mmc.", "The ground state's bands, in r²SCAN, touch or overlap only slightly, and that functional can close a real gap."]}, "run_times": {"this_property": ["Our DFT code, r²SCAN single point with density of states (3 atoms, 9×9×9 k-mesh, 17×17×17 k-mesh for the density of states): 28 s on 4 vCPUs (Intel Xeon)."]}}